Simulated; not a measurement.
{"formula": "TlAg3ZrSe4", "space_group": "P-43m", "property": "band gap", "method": {"name": "HSE06, without phonons or spin–orbit coupling, but for the values that name the coupling", "program": "dft", "known_error": "In our tests on nine compounds of Cu with an early transition metal, HSE06 was usually too wide, by 0.3 eV on average, and in two such oxides of Ag it was within 0.25."}, "notes": ["The change that spin–orbit coupling makes to the gap is from HSE06 made self-consistent with it."], "structure": {"cell": {"a": 6.428}, "sites": [["Tl", "1a", 0, 0, 0], ["Ag", "3c", 0, 0.5, 0.5], ["Zr", "1b", 0.5, 0.5, 0.5], ["Se", "4e", 0.2724, 0.2724, 0.2724]], "relaxed_in": "r²SCAN+rVV10", "starting_structure": "a calculated one from the Open Quantum Materials Database"}, "values": {"band_gap_eV": 2.57, "gap_type": "indirect", "valence_top_at": "R", "conduction_bottom_at": "X", "least_direct_gap_eV": 3.09, "least_direct_gap_at": "X", "band_gap_with_spin_orbit_eV": 2.46, "least_direct_gap_with_spin_orbit_eV": 3.0}, "ground_state": {"method": "r²SCAN+rVV10", "program": "dft", "energy_above_hull_meV_per_atom": 101, "band_gap_eV": 1.97, "band_gap_with_spin_orbit_eV": 1.88, "magnetic_order": "none"}, "run_times": {"this_property": ["HSE06 single point (9 atoms, 32 k-points): 18 s on 16 vCPUs (Intel Xeon).", "HSE06 single point with band energies (9 atoms, 3×3×3 k-mesh, bands at 2 k-points): 14 s on 16 vCPUs (Intel Xeon).", "HSE06+SOC single point with band energies (9 atoms, 3×3×3 k-mesh, bands at 2 k-points): 70 s on 32 vCPUs (Intel Xeon).", "Together these used 46 vCPU-minutes."]}}